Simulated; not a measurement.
{"property": "binding energies and charge levels of a defect pair", "host": "silicon", "formula": "Si", "space_group": "Fd-3m", "defect": "C on a site of Si next to a vacancy of Si", "symbol": "C_Si–v_Si", "method": "The defects' values and the gaps are calculated by DFT, and not measured. The main ones are the hybrid HSE06's, with r²SCAN's beside them where those were obtained. The program is the DFT code (and for some runs version 0.2.0), a plane-wave PAW code, at 420 eV, with one mean-value k-point in each supercell. In every functional the cell is held at r²SCAN's lattice, and the host's sites and the distances between them are r²SCAN's. At each charge r²SCAN relaxed many starts in the small cell (sites, bonds made or broken, spins and random moves), and the best of those in the main cell. HSE06 then relaxed the best few at the charges that might be stable, with further starts where a carrier might settle on one atom. In the main cell the lowest states' energies add r²SCAN's change from that k-point to a 2×2×2 mesh. Charged cells have Kumagai and Oba's correction (Phys. Rev. B 89, 195205), by our own code, with the static permittivity. Band edges are the perfect crystal's in the same functional, a hybrid's from a coarse mesh plus r²SCAN's change to a fine one, and they aren't shifted to the measured gap. As a check of the size, r²SCAN's lowest structures were relaxed again in the large cell. There is no spin–orbit coupling, dispersion term or vibrational energy. Each run's spin is collinear and fixed. Open shells with no net spin were tried only on dangling bonds in a covalent crystal, or where some moments had turned over by themselves. Holes on separate anions were mostly tried only with parallel spins, so their net spin is undecided.", "known_error": "Against 60 measured levels of pairs, most of them in Si and none a deep one in an oxide, this method's HSE06 missed by 0.09 eV on average and by at most 0.42, so close levels or spins may be in the wrong order, and 14 of the 60 came out metastable or at or beyond a band's edge. Against 18 measured binding energies HSE06 missed by 0.21 eV on average and by at most 0.74, nearly always binding too strongly. Other functionals' values weren't checked against measurements. Levels in wide-gap oxides and nitrides are probably less sure, since they move with the share of exact exchange. The large cell moved about 95% of r²SCAN's levels and bindings by 0.09 eV or less, though it tends to move a layered host's further. Searching 61 defects again, with three times the random moves, found a lower state in HSE06 for 5 of them, by 0.2 to 0.5 eV, and at 7 of 183 stable charges.", "definitions": "The two parts are nearest neighbours of their kinds of site, and an interstitial lies beside its partner or on an atom beside it. A binding energy is the separate parts' energy less the pair's, so it's positive where they attract. At a fixed charge the parts share it in the cheapest way that their counted states allow, which may leave a hole (h⁺) or an electron (e⁻) to the crystal. At a given Fermi level each has its own stable charge, and electrons come and go at that level. A neutral defect is the lowest of its neutral state and its charged ones with their carriers given to the crystal, at the band's edge or self-trapped. Each charge has the lowest sites, shape and spin that were found for it, so a level may join states on unlike sites. Levels are thermodynamic. Stable charges, structures and unlabelled values are HSE06's. A level at or just beyond an edge is of a localised state, and may lie inside the real gap, above all where HSE06's is too narrow. Another functional's values are for the same charges, from its own valence band, and may lie outside its own gap. They're left out where no such state was obtained in it, or its lowest isn't counted. A state isn't counted if a carrier has over 30% of its weight spread on the far half of the atoms, so shallow, hydrogen-like levels are missing, and such a donor or acceptor shows as charged across the gap. Nor is one in which the host breaks down at an extreme charge, by joining its anions with more holes than the parts bring or by further atoms leaving their sites, though most that have a milder charge's shape do count, as do most pairs with v_O at +2. Such states weren't searched in full. A state's energy is its cell's less the perfect cell's, with its electrons exchanged at the valence band's top and no reservoir for its atoms. Its nearest atoms are in Å from its middle. An atom's moment is the spin in its share of the cell, which can be a neighbour's dangling bond's. A small v is a vacancy.", "notes_with_values_in_HSE06_unless_they_name_another_method": ["Some of these results are doubtful; see the notes after them."], "band_gap_eV": {"HSE06": 1.14, "r2SCAN": 0.77}, "binding_energies": {"at_fixed_charge": [{"reaction": "C_Si(0) + v_Si(+1) → C_Si–v_Si(+1)", "binding_eV": {"HSE06": 0.43, "r2SCAN": 0.46, "r2SCAN_in_the_large_cell": 0.45}}, {"reaction": "C_Si(0) + v_Si(0) → C_Si–v_Si(0)", "binding_eV": {"HSE06": 0.37, "r2SCAN": 0.45, "r2SCAN_in_the_large_cell": 0.45}}, {"reaction": "C_Si(0) + v_Si(-1) → C_Si–v_Si(-1)", "binding_eV": {"HSE06": 0.49, "r2SCAN": 0.51, "r2SCAN_in_the_large_cell": 0.51}}, {"reaction": "C_Si(0) + v_Si(-2) → C_Si–v_Si(-2)", "binding_eV": {"HSE06": 0.46, "r2SCAN": 0.52, "r2SCAN_in_the_large_cell": 0.51}}], "by_fermi_level_in_HSE06": [{"fermi_level": "the valence band's top", "reaction": "C_Si(0) + v_Si(+2) + e⁻ → C_Si–v_Si(+1)", "binding_eV": {"HSE06": 0.34}}, {"fermi_level": "mid-gap", "reaction": "C_Si(0) + v_Si(0) → C_Si–v_Si(0)", "binding_eV": {"HSE06": 0.37}}, {"fermi_level": "the conduction band's bottom", "reaction": "C_Si(0) + v_Si(-2) → C_Si–v_Si(-2)", "binding_eV": {"HSE06": 0.46}}], "between_neutral_defects_in_HSE06": {"binding_eV": {"HSE06": 0.37}, "with_their_carriers_in_the_crystal": []}, "further_apart_in_r2SCAN": {"charge": 0, "about": "Some pairings beyond nearest neighbours, on the nearest pair's kinds of site, each relaxed once at its spin, with no search. A negative energy means that it's bound more strongly.", "pairings": [{"sites_apart_Å": 3.85, "energy_above_the_nearest_pair_eV": {"r2SCAN": 0.29}}, {"sites_apart_Å": 4.52, "energy_above_the_nearest_pair_eV": {"r2SCAN": 0.43}}, {"sites_apart_Å": 5.45, "energy_above_the_nearest_pair_eV": {"r2SCAN": 0.47}}]}}, "stable_charges_in_HSE06": [1, 0, -1, -2], "charge_transition_levels": [{"transition": "(+1/0)", "above_valence_band_eV": {"HSE06": 0.21, "r2SCAN": 0.07, "r2SCAN_in_the_large_cell": 0.09}, "below_conduction_band_in_HSE06_eV": 0.93}, {"transition": "(0/-1)", "above_valence_band_eV": {"HSE06": 0.6, "r2SCAN": 0.4, "r2SCAN_in_the_large_cell": 0.41}, "below_conduction_band_in_HSE06_eV": 0.55}, {"transition": "(-1/-2)", "above_valence_band_eV": {"HSE06": 1.01, "r2SCAN": 0.78, "r2SCAN_in_the_large_cell": 0.75}, "below_conduction_band_in_HSE06_eV": 0.13}], "parts_alone": {"C_Si": {"stable_charges_in_HSE06": [0], "charge_transition_levels": []}, "v_Si": {"stable_charges_in_HSE06": [2, 1, 0, -1, -2], "charge_transition_levels": [{"transition": "(+2/+1)", "above_valence_band_eV": {"HSE06": 0.09, "r2SCAN": -0.12, "r2SCAN_in_the_large_cell": -0.12}, "below_conduction_band_in_HSE06_eV": 1.05}, {"transition": "(+1/0)", "above_valence_band_eV": {"HSE06": 0.15, "r2SCAN": 0.06, "r2SCAN_in_the_large_cell": 0.08}, "below_conduction_band_in_HSE06_eV": 1.0}, {"transition": "(0/-1)", "above_valence_band_eV": {"HSE06": 0.71, "r2SCAN": 0.46, "r2SCAN_in_the_large_cell": 0.48}, "below_conduction_band_in_HSE06_eV": 0.43}, {"transition": "(-1/-2)", "above_valence_band_eV": {"HSE06": 0.99, "r2SCAN": 0.79, "r2SCAN_in_the_large_cell": 0.75}, "below_conduction_band_in_HSE06_eV": 0.16}]}}, "states": [{"method": "HSE06, with r²SCAN's change to the finer mesh in its energy", "charge": 2, "stable_for_fermi_levels_eV": null, "net_spin_μB": 0, "structure": "One C lies 0.58 Å from a 4-fold site of Si, with 3 Si at 1.89 Å. A 4-fold site of Si is empty, 2.93 Å from the C.", "energy_eV": {"HSE06": 1027.239}, "of_which_Kumagai_Oba_correction_eV": 0.155}, {"method": "HSE06, with r²SCAN's change to the finer mesh in its energy", "charge": 1, "stable_for_fermi_levels_eV": [0.0, 0.21], "net_spin_μB": 1, "structure": "One C lies 0.57 Å from a 4-fold site of Si, with 3 Si at 1.91 Å. A 4-fold site of Si is empty, 2.93 Å from the C. Its largest moments, in μB, are 0.61 on C.", "energy_eV": {"HSE06": 1026.91}, "of_which_Kumagai_Oba_correction_eV": 0.004, "nearest_atoms": ["C 0.85 0.85 -0.85", "Si 1.75 1.76 0.57", "Si 1.76 -0.57 -1.76", "Si -0.57 1.76 -1.76", "Si 0.38 -2.21 2.21", "Si -2.21 -2.21 -0.39", "Si -2.21 0.39 2.21"]}, {"method": "HSE06, with r²SCAN's change to the finer mesh in its energy", "charge": 0, "stable_for_fermi_levels_eV": [0.21, 0.6], "net_spin_μB": 0, "structure": "One C lies 0.57 Å from a 4-fold site of Si, with 3 Si at 1.90 to 1.91 Å. A 4-fold site of Si is empty, 2.93 Å from the C. Its largest moments, in μB, are -0.57 on C and 0.55 on Si. With opposed moments it may be a broken-symmetry stand-in, in which case the true spin state and the gaps to other spins may differ.", "energy_eV": {"HSE06": 1027.119}, "of_which_Kumagai_Oba_correction_eV": 0, "nearest_atoms": ["C -0.85 0.85 0.85", "Si -1.75 1.76 -0.56", "Si 0.56 1.76 1.75", "Si -1.75 -0.57 1.75", "Si 1.91 -2.21 0.18", "Si -0.17 -2.21 -1.91", "Si 2.26 0.51 -2.26"], "next_state_found": {"method": "HSE06, with r²SCAN's change to the finer mesh in its energy", "higher_by_eV": {"HSE06": 0.01}, "net_spin_μB": 2, "structure": "One C lies 0.57 Å from a 4-fold site of Si, with 3 Si at 1.91 Å. A 4-fold site of Si is empty, 2.93 Å from the C. Its largest moments, in μB, are 0.58 on C and 0.55 on Si."}}, {"method": "HSE06, with r²SCAN's change to the finer mesh in its energy", "charge": -1, "stable_for_fermi_levels_eV": [0.6, 1.01], "net_spin_μB": 1, "structure": "One C lies 0.49 Å from a 4-fold site of Si, with 3 Si at 1.86 Å. A 4-fold site of Si is empty, 2.85 Å from the C. Its largest moments, in μB, are 0.56 on Si.", "energy_eV": {"HSE06": 1027.715}, "of_which_Kumagai_Oba_correction_eV": 0.183, "nearest_atoms": ["C -0.82 0.82 0.82", "Si -1.74 1.75 -0.50", "Si 0.50 1.75 1.74", "Si -1.74 -0.51 1.74", "Si 1.87 -2.19 0.18", "Si -0.18 -2.19 -1.87", "Si 2.24 0.54 -2.24"], "next_state_found": {"method": "HSE06, with r²SCAN's change to the finer mesh in its energy", "higher_by_eV": {"HSE06": 0.19}, "net_spin_μB": 3, "structure": "One C lies 0.56 Å from a 4-fold site of Si, with 3 Si at 1.91 Å. A 4-fold site of Si is empty, 2.92 Å from the C. Its largest moments, in μB, are 0.58 on C, 0.39 on Si, 0.39 on Si and 0.39 on Si."}}, {"method": "HSE06, with r²SCAN's change to the finer mesh in its energy", "charge": -2, "stable_for_fermi_levels_eV": [1.01, 1.14], "net_spin_μB": 0, "structure": "One C lies 0.49 Å from a 4-fold site of Si, with 3 Si at 1.86 Å. A 4-fold site of Si is empty, 2.85 Å from the C.", "energy_eV": {"HSE06": 1028.729}, "of_which_Kumagai_Oba_correction_eV": 0.555, "nearest_atoms": ["C 0.82 -0.82 0.82", "Si -1.90 0.08 -1.83", "Si 1.75 0.50 1.75", "Si 1.75 -1.74 -0.51", "Si -0.51 -1.74 1.75", "Si -2.25 1.88 0.26", "Si 0.29 1.92 -2.21"], "next_state_found": {"method": "HSE06, with r²SCAN's change to the finer mesh in its energy", "higher_by_eV": {"HSE06": 0.04}, "net_spin_μB": 2, "structure": "One C lies 0.51 Å from a 4-fold site of Si, with 3 Si at 1.86 Å. A 4-fold site of Si is empty, 2.87 Å from the C. Its largest moments, in μB, are 0.39 on Si, 0.38 on Si and 0.34 on Si."}}, {"method": "HSE06, with r²SCAN's change to the finer mesh in its energy", "charge": -3, "stable_for_fermi_levels_eV": null, "net_spin_μB": 1, "structure": "One C lies 0.52 Å from a 4-fold site of Si, with 3 Si at 1.86 Å. A 4-fold site of Si is empty, 2.88 Å from the C. Its largest moments, in μB, are 0.24 on Si and 0.24 on Si.", "energy_eV": {"HSE06": 1030.246}, "of_which_Kumagai_Oba_correction_eV": 1.116}], "search": {"charges_tried": [-4, -3, -2, -1, 0, 1, 2, 3, 4], "r2SCAN_relaxations_in_the_small_cell": 398, "r2SCAN_relaxations_in_the_main_cell": 89, "HSE06_relaxations": 16}, "host_crystal": {"lattice": "relaxed in r²SCAN", "primitive_cell_Å": ["0.0000 2.7221 -2.7221", "-2.7221 -2.7221 0.0000", "0.0000 2.7221 2.7221"], "atoms_Å": ["Si -2.0415 0.6805 -2.0416", "Si -0.6805 2.0416 2.0416"], "static_permittivity_in_r2SCAN_xx_yy_zz": [11.7, 11.7, 11.7], "supercells": {"small": {"atoms": 64, "nearest_image_Å": 10.9}, "main": {"atoms": 216, "nearest_image_Å": 16.3, "matrix": [[-3, -6, -3], [-3, 0, 3], [-3, 0, -3]], "k_point": [0.23, -0.23, -0.25]}, "large": {"atoms": 512, "nearest_image_Å": 21.8}}}, "notes_on_the_results": {"notes_with_values_in_HSE06_unless_they_name_another_method": ["C_Si–v_Si(0) has another spin within 0.1 eV, so its spin is undecided.", "C_Si–v_Si(-2) has another spin within 0.1 eV, so its spin is undecided.", "v_Si(0) has another spin within 0.1 eV, so its spin is undecided.", "v_Si(-1) has another spin within 0.1 eV, so its spin is undecided.", "v_Si(-2) has more of the host's atoms off their sites than at 0, so its further carriers may be held by the rearranged host as much as by the defect."]}, "run_times": ["search of many r²SCAN relaxations, four at a time, in the small cell, 13 runs (63 to 64 atoms): 524 to 1,013 s each on 16 vCPUs (AMD EPYC).", "r²SCAN relaxation, in the main cell, 93 runs: 70 to 681 s each on 8 vCPUs (AMD EPYC).", "HSE06 band edges, in the primitive cell (2 atoms): 7 s on 32 vCPUs (AMD EPYC).", "r²SCAN band edges, in the primitive cell, 2 runs (2 atoms): 6 to 14 s each on 32 vCPUs (AMD EPYC).", "HSE06 relaxation, in the main cell, 17 runs: 7 to 335 s each on one H100.", "r²SCAN single point, in the main cell on 2×2×2 k-points, 28 runs: 87 to 398 s each on 16 vCPUs (AMD EPYC).", "r²SCAN single point, in the main cell, 12 runs: 48 to 194 s each on 8 vCPUs (AMD EPYC).", "r²SCAN relaxation, in the large cell: 113 s on 32 vCPUs (AMD EPYC).", "r²SCAN relaxation, in the large cell, 4 runs: 9 to 17 s each on one H100."]}